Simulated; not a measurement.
{"formula": "GeTaTe4", "space_group": "Cmc2_1", "property": "relaxed structure and formation energy", "method": {"name": "r²SCAN+rVV10", "program": "dft", "known_error": "On layered crystals in our tests, it missed measured formation enthalpies by 0.08 eV per atom and volumes by 1.9% on average. Its competing phases and elements may have used any of our builds. Put on one zero, their energies agreed within 0.13 meV per atom in nine of ten, but about one magnetic run in fifty ended in another state."}, "notes": ["The values with spin–orbit coupling rest on a further run, with no atom moved. All the others leave it out.", "The hull is built from a list of measured and predicted phases of these elements, in the same method. Most of those were relaxed by a learned potential and then loosely by DFT, which in a few left the potential's cell as it was.", "In our tests the cohesive energies of 22 transition metals missed by 0.4 eV per atom on average, and a compound carries its elements' errors in proportion.", "The states at the Fermi level are averaged over about 0.1 eV.", "A label such as Te1 counts that element's sites, in the structure's order.", "The formation energy is relative to diamond Ge, bcc Ta and trigonal Te.", "Our list of phases has no other structure of this formula, so none was compared."], "structure": {"cell": {"a": 3.827, "b": 16.285, "c": 10.9}, "sites": [["Ge", "4a", 0, 0.2325, 0], ["Ta", "4a", 0, 0.3502, 0.183], ["Te", "4a", 0, 0.0259, 0.738], ["Te", "4a", 0, 0.1144, 0.4955], ["Te", "4a", 0, 0.2729, 0.7599], ["Te", "4a", 0, 0.3795, 0.4558]], "relaxed_in": "r²SCAN+rVV10", "before_relaxation": {"source": "a calculated one from the Alexandria database", "space_group": "Cmc2_1", "cell": {"a": 3.802, "b": 18.072, "c": 11.02}, "sites": [["Ge", "4a", 0, 0.2414, 0], ["Ta", "4a", 0, 0.3456, 0.1876], ["Te", "4a", 0, 0.0454, 0.7588], ["Te", "4a", 0, 0.1206, 0.5009], ["Te", "4a", 0, 0.2693, 0.755], ["Te", "4a", 0, 0.366, 0.4578]]}}, "values": {"formation_energy_eV_per_atom": -0.214, "energy_above_hull_meV_per_atom": 53, "cohesive_energy_eV_per_atom": 3.95, "band_gap_eV": 0.0, "states_at_fermi_level_per_eV_per_atom": 0.49, "unenhanced_sommerfeld_coefficient_mJ_per_K2_per_mol_of_atoms": 1.16, "density_g_per_cm3": 7.47, "volume_Å3_per_atom": 28.31, "magnetic_order": "none", "formation_energy_with_spin_orbit_eV_per_atom": -0.207, "band_gap_with_spin_orbit_eV": 0.0, "states_at_fermi_level_with_spin_orbit_per_eV_per_atom": 0.47, "dimensions_of_bonding": 2, "is_polar": true, "nearest_neighbours_Å": {"Ge–Te": 2.69, "Ge–Ta": 2.77, "Ta–Te": 2.85}, "neighbours": {"Ge": "7 Te (3 at 2.69 to 2.70 and 4 at 3.14 to 3.42 Å) and 1 Ta at 2.77 Å", "Ta": "1 Ge at 2.77 Å and 7 Te at 2.85 to 3.01 Å", "Te1": "2 Ta at 2.85 Å and 1 Te at 3.01 Å", "Te2": "2 Ta at 2.86 Å, 1 Te at 3.01 Å and 2 Ge at 3.14 Å", "Te3": "3 Ge (1 at 2.70 and 2 at 3.42 Å) and 2 Ta at 2.90 Å", "Te4": "2 Ge at 2.69 Å (91° apart) and 1 Ta at 3.01 Å"}, "shortest_distances_of_other_pairs_Å": {"Ge–Ge": 3.83, "Ta–Ta": 3.83}, "lowest_mixture_of_other_formulas": [{"formula": "TaTe4", "space_group": "P4/ncc", "share_of_atoms": 0.5, "formation_energy_eV_per_atom": -0.297, "structure_is_from": "the Materials Project"}, {"formula": "GeTe", "space_group": "R-3m", "share_of_atoms": 0.267, "formation_energy_eV_per_atom": -0.069, "structure_is_from": "Alexandria"}, {"formula": "GeTa2Te4", "space_group": "P2_1/c", "share_of_atoms": 0.233, "formation_energy_eV_per_atom": -0.429, "structure_is_by_analogy": true}], "energy_above_that_mixture_meV_per_atom": 53}, "notes_on_the_results": {"notes": ["DFT reaches this structure both by itself and after a learned potential has taken the relaxation's first steps. No distortion of lower symmetry was looked for, except any that an order of spins or orbitals brings, so the crystal may be unstable against one.", "Through its 7 Te, Ge shares faces with 2 Ge and 1 Ta, edges with 4 Ta, and corners with 4 Ge. Through its 7 Te, Ta shares faces with 1 Ge and 2 Ta, and edges with 4 Ge.", "The strongest bonds, judged by their lengths, form layers, and the shortest contact between those is Te–Te at 3.62 Å.", "No lower state came from starting with parallel or opposed spins. The first, coarse run had moments, which died in the relaxation."]}, "run_times": {"relaxation_and_ground_state": ["The learned potential PET-MAD, first guess at the structure, which DFT may not use (12 atoms): 14 s on 4 vCPUs (AMD EPYC).", "r²SCAN+rVV10 single point, 4 runs (12 atoms): from 16 s (120 k-points, light settings) to 24 s (48 k-points, spin-polarised) on 4 vCPUs (AMD EPYC), summing to 76 s.", "r²SCAN+rVV10 single point, 8 runs (spin-polarised, light settings): from 12 s (12 atoms, 120 k-points) to 56 s (24 atoms, 72 k-points) on 16 vCPUs (AMD EPYC), summing to 3.5 min.", "r²SCAN+rVV10 relaxation, 6 runs (12 atoms): from 11 s (81 k-points, 6 steps) to 67 s (120 k-points, spin-polarised, 13 steps) on 16 vCPUs (AMD EPYC), summing to 3.9 min.", "r²SCAN+rVV10 single point with band energies (12 atoms, 144 k-points, bands at 133 k-points): 19 s on 16 vCPUs (AMD EPYC).", "r²SCAN+rVV10 single point with density of states (12 atoms, 81 k-points, 648-point k-mesh for the density of states): 22 s on 16 vCPUs (AMD EPYC).", "r²SCAN+rVV10+SOC single point with density of states (12 atoms, 81 k-points, 648-point k-mesh for the density of states): 83 s on 16 vCPUs (AMD EPYC).", "Together these used 2.6 vCPU-hours."]}}